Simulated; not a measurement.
{"material": "amorphous SiO₂/largely crystalline HfO₂ with an oxide layer of 75% La and 25% Mg", "family": "dipole layers between amorphous silica and largely crystalline hafnia", "design": {"dopant": "La", "codopant": "Mg", "share": 25}, "added_cations_1e14_per_cm2": {"La": 5.44, "Mg": 1.81}, "method": "Learned potentials made this structure. NEP89 quenched the two films, and PET-MAD relaxed them, and then, with every mass set to 25 u, melted the middle of the stack at 5000 K, held it at 3200 K for 4.5 ps, cooled it to 1400 K in 9 ps and then to 100 K, and relaxed it. r²SCAN at 500 eV (PAW, Γ point, dipole correction) then relaxed it for up to 12 steps, towards 0.12 eV/Å. Atoms tagged 0 stayed where the potentials put them, and those tagged 2 moved as one body. The undoped stacks' and crystalline oxides' values were calculated beforehand in the DFT code, with the same PAW files. A threshold shift is the vacuum step of a blank, which is the same stack with a layer of HfO₂, less this stack's.", "check_against_measurements": "This method missed its check: for six elements, differences between mean shifts were 0.32 V off, where 0.25 was allowed and predicting no change gives 0.44. That supports a large change's direction, and not its size. The other quantities are unchecked.", "limits": "There is no silicon channel, gate metal or fixed charge, and the layer was put at the interface by hand. The potentials have no explicit long-range electrostatics. PET-MAD's energies favour large dipoles more than r²SCAN's do, so it probably exaggerates differences between layers. The slab's free faces can set its gap. The melt's height is fixed by an assumed volume for each oxide, which the added thickness mostly repeats.", "note": "This is one small glass. Its step scatters from glass to glass by 0.6 to 1.2 V, depending on the layer, so only the mean of many is a prediction. A state's shares are as the DFT code divides it among the atoms, and another division would give other shares.", "zero_of_the_shifts": "The blank only adds HfO₂ to HfO₂, which should shift nothing, yet its vacuum step lies 0.26 ± 0.05 V from that of the stack with no layer, for an unknown cause. So the zero of these shifts is unsure by about that much, and those from the blank were mostly more negative than the measured ones.", "threshold_shift_of_all_cells_V": {"mean": -0.544, "standard_error": 0.069, "cells": 126, "mean_from_the_stack_with_no_layer": -0.279}, "r2SCAN": {"vacuum_step_hafnia_less_silica_eV": -0.618, "slab_gap_eV": 4.17, "highest_filled_state_shares": {"Si": 0.0, "O": 0.94, "Hf": 0.03, "La": 0.02, "Mg": 0.0}, "lowest_empty_state_shares": {"Si": 0.06, "O": 0.48, "Hf": 0.14, "La": 0.31, "Mg": 0.01}, "threshold_shift_V": -1.474, "largest_force_left_eV_per_angstrom": 0.417, "dopants": {"La": {"effective_coordination_number": 5.4, "oxygen_bond_angstrom": 2.443, "share_of_its_oxygens_on_Si": 0.38, "share_of_its_oxygens_on_Hf": 0.62}, "Mg": {"effective_coordination_number": 4.01, "oxygen_bond_angstrom": 2.017, "share_of_its_oxygens_on_Si": 0.29, "share_of_its_oxygens_on_Hf": 0.71}}, "Si_O_Si_bridges": 44, "oxygens_on_one_Si": 8, "O_O_bonds": 0}, "structure_from_the_learned_potentials": {"cell_angstrom": [10.5, 10.5, 29.0], "elements": "Si O Si Si Si O O O O Si O O Si O O O O O Si O O Si O O Si Si O Si O Si O O O O Si O O Si O Si O O O Si Si O Si Si Si O Si O O O Si O O O O O O O O Si O O O O O Si O O O Hf Hf Hf Hf Hf Hf O Hf O Hf O O O O O Hf Hf O O O O Hf O O O Hf O O O O O Hf O O O O Hf Hf Hf Hf O O O O O O O O Hf O Hf O O O Hf O O O O Hf O O O O Hf O Hf O O Hf O La La O O O La La O O La O O O O O O Mg La Mg", "tags": "1111011000111011111000110010011000100100011110010011110001100100001101111212212111112121222112222111121212112122121122111121122111221122222212221111111111111111111", "positions_angstrom": [[0.166, 8.253, 11.268], [10.458, 9.905, 11.38], [6.871, 5.584, 13.705], [2.605, 7.906, 9.342], [8.864, 7.868, 6.306], [9.934, 1.859, 11.872], [2.117, 4.848, 14.256], [5.533, 2.681, 6.643], [7.373, 4.471, 6.003], [2.384, 2.802, 8.859], [9.706, 6.702, 15.302], [9.298, 3.938, 10.279], [4.922, 4.516, 11.656], [10.433, 10.126, 8.534], [5.381, 0.095, 10.535], [8.848, 1.166, 9.754], [9.576, 7.768, 10.162], [3.308, 1.607, 9.642], [8.142, 7.525, 9.417], [9.747, 3.645, 5.354], [7.304, 3.575, 8.447], [9.928, 2.061, 5.734], [5.602, 5.681, 12.621], [1.694, 7.841, 10.746], [4.35, 5.27, 8.763], [6.373, 3.944, 7.154], [3.358, 9.361, 9.414], [0.784, 9.171, 7.522], [3.167, 4.187, 8.644], [2.206, 3.817, 12.994], [0.761, 4.051, 12.166], [6.188, 0.344, 5.624], [8.029, 0.079, 7.47], [1.421, 7.861, 8.207], [0.03, 3.192, 11.026], [2.064, 2.247, 7.395], [4.922, 0.519, 7.977], [6.09, 2.896, 13.537], [10.311, 8.581, 6.385], [8.949, 4.845, 6.136], [3.718, 6.763, 8.842], [2.128, 3.918, 19.583], [7.425, 3.422, 18.816], [8.5, 4.554, 9.017], [4.223, 0.262, 9.387], [1.906, 10.106, 6.839], [2.13, 1.106, 6.262], [9.279, 0.524, 11.172], [5.07, 1.144, 6.477], [5.334, 5.141, 7.494], [6.528, 9.591, 11.282], [6.244, 5.917, 15.143], [5.676, 3.1, 11.918], [7.832, 5.939, 9.545], [7.746, 10.481, 5.864], [3.649, 1.097, 5.678], [9.071, 6.394, 5.631], [5.149, 4.968, 10.126], [3.333, 4.463, 11.951], [9.815, 1.931, 7.363], [0.899, 1.515, 5.263], [4.747, 3.35, 14.275], [9.45, 4.824, 7.693], [9.256, 0.728, 8.302], [8.181, 7.773, 7.791], [7.981, 8.925, 5.424], [2.36, 2.237, 13.284], [6.447, 1.357, 13.805], [8.751, 1.072, 5.147], [9.214, 7.52, 13.994], [7.027, 8.468, 10.164], [1.079, 2.863, 9.816], [1.852, 6.407, 20.173], [7.099, 9.175, 23.424], [6.964, 5.137, 19.723], [8.849, 6.591, 22.325], [5.347, 1.34, 22.323], [3.65, 5.246, 19.778], [5.347, 6.589, 22.326], [10.341, 3.453, 18.618], [0.271, 5.047, 19.71], [1.811, 1.096, 20.187], [7.186, 10.159, 19.645], [3.698, 6.435, 18.179], [1.846, 10.47, 23.794], [2.03, 3.076, 16.631], [0.102, 5.183, 21.846], [0.46, 6.102, 18.001], [0.098, 9.178, 23.425], [1.847, 6.59, 22.33], [0.095, 10.432, 21.841], [0.101, 1.016, 18.115], [8.748, 3.765, 16.501], [3.596, 10.427, 21.838], [0.098, 3.926, 23.427], [7.099, 2.453, 22.035], [1.846, 2.776, 23.85], [5.153, 3.927, 19.808], [5.527, 2.366, 18.599], [1.891, 9.083, 19.915], [8.879, 5.934, 20.0], [8.849, 8.027, 23.852], [7.067, 8.933, 17.76], [5.347, 10.468, 23.795], [5.329, 7.801, 18.054], [0.099, 7.708, 22.035], [1.424, 0.024, 15.569], [5.387, 1.054, 20.243], [8.846, 10.469, 23.799], [3.579, 10.323, 19.705], [8.849, 1.34, 22.324], [3.598, 9.176, 23.423], [0.056, 10.139, 19.649], [1.848, 8.03, 23.853], [5.383, 6.435, 20.224], [6.762, 6.15, 17.963], [7.1, 10.426, 21.839], [3.597, 7.702, 22.037], [8.713, 1.011, 16.065], [0.276, 8.827, 17.991], [8.741, 9.001, 14.514], [3.036, 9.472, 15.898], [0.097, 2.46, 22.032], [1.673, 2.299, 18.425], [4.309, 0.567, 15.449], [7.099, 7.702, 22.036], [8.845, 5.218, 23.796], [1.908, 7.685, 18.32], [8.836, 8.982, 19.731], [2.259, 7.549, 16.222], [5.348, 2.776, 23.849], [3.594, 5.175, 21.843], [8.819, 2.177, 17.796], [6.969, 0.998, 18.036], [7.095, 5.176, 21.841], [3.597, 2.453, 22.035], [5.346, 5.217, 23.799], [3.596, 3.924, 23.426], [8.849, 2.777, 23.852], [1.845, 1.342, 22.321], [3.307, 8.888, 13.989], [5.348, 8.027, 23.85], [7.098, 3.924, 23.424], [1.848, 5.219, 23.806], [8.931, 7.555, 17.684], [6.699, 10.263, 15.649], [8.805, 1.045, 20.083], [8.047, 6.604, 13.26], [7.32, 3.997, 13.747], [10.19, 0.479, 14.505], [3.867, 6.673, 14.623], [5.777, 9.197, 12.618], [3.439, 9.147, 17.964], [4.102, 0.427, 13.088], [7.9, 10.416, 11.72], [3.625, 1.428, 18.328], [5.319, 3.321, 16.907], [10.363, 7.714, 12.776], [5.026, 8.296, 16.118], [5.332, 9.107, 19.651], [3.816, 2.581, 15.807], [0.394, 4.745, 15.982], [6.835, 4.554, 16.503]]}, "structure_after_r2SCAN": {"cell_angstrom": [10.5, 10.5, 29.0], "elements": "Si O Si Si Si O O O O Si O O Si O O O O O Si O O Si O O Si Si O Si O Si O O O O Si O O Si O Si O O O Si Si O Si Si Si O Si O O O Si O O O O O O O O Si O O O O O Si O O O Hf Hf Hf Hf Hf Hf O Hf O Hf O O O O O Hf Hf O O O O Hf O O O Hf O O O O O Hf O O O O Hf Hf Hf Hf O O O O O O O O Hf O Hf O O O Hf O O O O Hf O O O O Hf O Hf O O Hf O La La O O O La La O O La O O O O O O Mg La Mg", "tags": "1111011000111011111000110010011000100100011110010011110001100100001101111212212111112121222112222111121212112122121122111121122111221122222212221111111111111111111", "positions_angstrom": [[0.205, 8.283, 11.184], [10.494, 9.923, 11.338], [6.903, 5.887, 13.532], [2.629, 7.91, 9.31], [8.864, 7.868, 6.306], [9.981, 1.865, 11.851], [2.431, 5.135, 13.916], [5.533, 2.681, 6.643], [7.373, 4.471, 6.003], [2.384, 2.802, 8.859], [9.802, 6.756, 15.128], [9.32, 3.934, 10.275], [5.108, 4.535, 11.553], [10.433, 10.126, 8.534], [5.416, 0.106, 10.505], [8.838, 1.148, 9.761], [9.591, 7.806, 10.102], [3.32, 1.607, 9.653], [8.146, 7.511, 9.407], [9.747, 3.645, 5.354], [7.304, 3.575, 8.447], [9.928, 2.061, 5.734], [5.644, 5.819, 12.449], [1.732, 7.855, 10.703], [4.35, 5.27, 8.763], [6.373, 3.944, 7.154], [3.376, 9.366, 9.377], [0.784, 9.171, 7.522], [3.167, 4.187, 8.644], [2.349, 3.93, 12.846], [0.878, 4.095, 12.055], [6.188, 0.344, 5.624], [8.029, 0.079, 7.47], [1.421, 7.861, 8.207], [0.059, 3.19, 11.006], [2.064, 2.247, 7.395], [4.922, 0.519, 7.977], [6.535, 3.08, 13.306], [10.311, 8.581, 6.385], [8.949, 4.845, 6.136], [3.718, 6.763, 8.842], [2.594, 4.058, 19.19], [7.908, 3.548, 18.611], [8.508, 4.541, 9.021], [4.229, 0.261, 9.38], [1.906, 10.106, 6.839], [2.13, 1.106, 6.262], [9.278, 0.522, 11.196], [5.07, 1.144, 6.477], [5.334, 5.141, 7.494], [6.515, 9.527, 11.252], [6.209, 6.188, 14.936], [6.164, 3.312, 11.691], [7.866, 5.929, 9.559], [7.746, 10.481, 5.864], [3.649, 1.097, 5.678], [9.071, 6.394, 5.631], [5.25, 5.029, 10.041], [3.539, 4.167, 11.722], [9.815, 1.931, 7.363], [0.899, 1.515, 5.263], [5.04, 3.263, 13.864], [9.45, 4.824, 7.693], [9.256, 0.728, 8.302], [8.181, 7.773, 7.791], [7.981, 8.925, 5.424], [2.355, 2.384, 13.367], [7.061, 1.614, 13.561], [8.751, 1.072, 5.147], [9.363, 7.656, 13.867], [6.988, 8.41, 10.133], [1.067, 2.83, 9.777], [2.31, 6.57, 19.838], [7.566, 9.341, 23.083], [7.413, 5.302, 19.39], [9.316, 6.757, 21.984], [5.813, 1.505, 21.982], [4.088, 5.418, 19.414], [5.814, 6.754, 21.986], [10.844, 3.682, 18.122], [0.777, 5.184, 19.354], [2.315, 1.291, 19.829], [7.649, 10.335, 19.333], [4.13, 6.643, 17.823], [2.313, 10.636, 23.453], [2.57, 3.506, 16.368], [0.569, 5.348, 21.505], [0.953, 6.306, 17.673], [0.565, 9.344, 23.084], [2.314, 6.755, 21.989], [0.561, 10.598, 21.5], [0.446, 1.233, 17.95], [9.091, 3.97, 16.202], [4.062, 10.593, 21.498], [0.565, 4.091, 23.086], [7.566, 2.618, 21.694], [2.312, 2.942, 23.51], [5.595, 4.113, 19.412], [6.034, 2.548, 18.253], [2.33, 9.266, 19.617], [9.354, 6.078, 19.624], [9.316, 8.192, 23.511], [7.519, 9.096, 17.446], [5.814, 10.634, 23.455], [5.778, 8.009, 17.739], [0.566, 7.874, 21.694], [2.143, 0.793, 16.091], [5.869, 1.238, 19.891], [9.312, 10.634, 23.459], [4.05, 10.539, 19.417], [9.316, 1.506, 21.984], [4.065, 9.341, 23.082], [0.489, 10.308, 19.366], [2.314, 8.195, 23.513], [5.827, 6.604, 19.876], [7.204, 6.317, 17.631], [7.566, 10.591, 21.498], [4.064, 7.867, 21.697], [9.414, 1.25, 15.715], [0.697, 9.036, 17.688], [9.145, 9.181, 14.376], [3.624, 10.032, 15.864], [0.564, 2.626, 21.691], [2.138, 2.396, 17.973], [4.918, 0.904, 15.197], [7.566, 7.868, 21.695], [9.312, 5.384, 23.456], [2.345, 7.912, 18.015], [9.277, 9.147, 19.471], [2.665, 8.034, 15.916], [5.815, 2.942, 23.508], [4.061, 5.341, 21.502], [9.271, 2.392, 17.475], [7.481, 1.169, 17.663], [7.562, 5.342, 21.5], [4.064, 2.618, 21.695], [5.812, 5.383, 23.458], [4.063, 4.09, 23.086], [9.316, 2.942, 23.512], [2.312, 1.507, 21.98], [3.114, 9.772, 13.903], [5.815, 8.193, 23.509], [7.565, 4.09, 23.084], [2.314, 5.385, 23.465], [9.356, 7.681, 17.488], [7.313, 10.524, 15.347], [9.22, 1.212, 19.821], [8.046, 6.958, 13.128], [7.509, 4.359, 13.688], [11.123, 0.52, 14.511], [4.072, 7.295, 14.289], [5.7, 9.158, 12.571], [3.944, 9.309, 17.775], [4.374, 0.929, 12.908], [7.91, 10.311, 11.673], [4.143, 1.591, 17.957], [5.881, 3.495, 16.547], [10.497, 7.667, 12.659], [5.39, 8.684, 15.795], [5.821, 9.274, 19.362], [4.282, 2.881, 15.603], [0.742, 4.884, 15.733], [7.249, 4.832, 16.11]]}, "run_times": ["melt and quench of 2 cells with the learned potential PET-MAD, 64 runs (163 atoms): 2,056 to 5,463 s each on 4 vCPUs (AMD EPYC, Intel Xeon).", "r²SCAN relaxation, 126 runs (163 atoms): 130 to 1,142 s each on 16 vCPUs (AMD EPYC, Intel Xeon).", "HSE06 single point, 4 runs (163 atoms): 418 to 1,018 s each on 16 vCPUs (AMD EPYC, Intel Xeon)."]}